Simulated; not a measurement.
{"formula": "SrIr3Ge7", "space_group": "R-3c", "property": "optical response and colour of a metal", "method": {"name": "r²SCAN", "program": "dft", "known_error": "In our tests on 21 metals, its reflectance near 633 nm missed the measured one by 4 percentage points in the median, but by 19 to 28 in copper, TiN and AuAl₂, and in an earlier test by 38 in VN."}, "notes": ["The spectrum is that of independent particles, without local fields or spin–orbit coupling. The free electrons' damping isn't calculated, but taken as 0.1 eV. The transitions between bands are smeared by 0.1 eV, and their lifetimes, which would smooth peaks and dips, are left out.", "A reflectance is a flat surface's at normal incidence, and the colour is that of its mirror reflection in daylight. They and ε are means over polarisations. The film is free-standing and has that mean ε, and the sunlight is AM1.5G. The sphere is far smaller than the wavelength, and a value for a range is a mean over photon energy.", "The lowest plasmon is taken as the first energy at which ε₁ rises through zero with an ε₂ under 2, or under 5 if that zero is sharp. The strongest peak of energy loss can lie far higher. Over 8 eV ε₁ often grazes zero, so the plasmon can be many eV wide, and another zero could have counted. Its energy hasn't been tested against measurement."], "structure": {"cell": {"a": 7.937, "c": 20.9}, "sites": [["Sr", "6b", 0, 0, 0], ["Ir", "18e", 0.3166, 0, 0.25], ["Ge", "6a", 0, 0, 0.25], ["Ge", "36f", 0.0141, 0.2077, 0.1364]], "relaxed_in": "r²SCAN", "starting_structure": "a calculated one from the Alexandria database"}, "values": {"unscreened_plasma_energy_of_free_electrons_eV": 2.42, "least_unscreened_plasma_energy_over_polarisations_eV": 2.04, "polarisation_of_plasmon_and_onset": "across c", "lowest_plasmon_eV": 17.72, "interband_onset_eV": null, "reflectance_percent": {"450 nm": 48, "550 nm": 48, "633 nm": 49, "650 nm": 48}, "permittivity_at_633_nm": {"ε1": 15, "ε2": 20}, "interband_ε2": {"0.5 eV": 30, "0.75 eV": 20, "1 eV": 13, "1.25 eV": 21, "1.5 eV": 21, "2 eV": 20, "3 eV": 19, "5 eV": 15}, "colour_CIELAB": {"L*": 75, "a*": 0, "b*": 0, "C*": 0}, "sunlight_absorbed_by_an_opaque_piece_percent": 51, "daylight_through_a_10_nm_film_percent": 21, "width_of_hyperbolic_range_eV": 0.0, "absorption_of_a_small_sphere_in_water_um2_per_um3": {"400 to 700 nm": 8.9, "700 to 1350 nm": 3.5}, "mean_interband_ε2_from_800_to_2500_nm": 20}, "ground_state": {"method": "r²SCAN", "program": "dft", "energy_above_hull_meV_per_atom": 5, "magnetic_order": "none"}, "notes_on_the_results": {"notes": ["The free electrons' plasma energy is 2.42 eV (2.6 across c and 2.0 along c). The plasmon is given for light polarised across c, where the crystal conducts best. That polarisation's ε₁ first rises through zero at 0.65 eV, but with an ε₂ of 22 that is too damped to count as a plasmon. The lowest zero that is sharp, or has little loss, is the plasmon at 17.72 eV.", "Up to 8 eV, the mean ε₂ of the transitions between bands has a local peak of 23 at 1.4 eV. For light polarised across c, the ε₂ of the transitions between bands is already over 1 at 0.3 eV, the lowest energy that is looked at, so no onset is given. A clear window, in which it stays under 1 just above the plasmon, is looked for only where the plasmon lies under 5 eV.", "The absorption of a small sphere of it in water has no strong, clear peak between 0.5 and 5 eV, but rises to 36 μm² per μm³ by 5 eV. The sphere's plasmon needs ε₁ near −3.5 and a small ε₂.", "From 0.36 eV to 0.64 eV, ε₁ is negative for one polarisation and positive for another, and that is the widest of several such stretches. But to count as hyperbolic it has to be larger in size than ε₂ in both, and no such range is 0.05 eV wide. Within that stretch it comes nearest at 0.41 eV, where ε is −11 + 48i across c and 9.1 + 34i along c."]}, "run_times": {"this_property": ["r²SCAN single point with independent-particle optics (22 atoms, 196 k-points, 312 bands, k·p interpolation between the k-points): 3.0 min on 16 vCPUs (Intel Xeon)."]}}